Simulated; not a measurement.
{"series": "Wet etching of Ge(GeH₃)₂(SiH₃)–H, with 3 further water molecules", "what_changes": "the etchant", "about": "These values are gathered from the members' own records, and the series may have further members that aren't given here. A pair of members is compared in the methods that have both. The methods disagree on it if two put it in opposite orders, each by more than any stated margin, and it's otherwise too close to tell if one is within that margin. Signs are counted likewise. A percentage is null where the mean size is within the margin. Agreement between methods doesn't show that they're right.", "quantities": [{"quantity": "the free-energy barrier at 25 °C, in kJ/mol, as the largest rise from the separate reactants, their complex or an intermediate", "methods_and_checks": ["Each cluster is a free molecule, whose name gives the bond that breaks after a dash, or as atoms 1 and 2 of its SMILES, and one step's rate isn't a film's etch rate. The functionals' values are def2-TZVPD single points by PySCF 2.15.1, in SMD water unless another continuum is named, on B3LYP-D4's structures, which a learned potential proposed, and with B3LYP-D4's vibrations. Any CCSD(T) is Psi4 1.11's DLPNO, with MP2's correction to the basis limit and ωB97M-V's solvation. The separate reactants are the cluster alone, and the etchant with its waters, each at 1 mol/L but for water, which is pure. Every method's barrier is along the path whose top is the lowest found by ωB97M-V, though it may start from a minimum beside that path, and every method's highest free energy is on that same path, which needn't be the lowest by the other methods. These calculations missed their check against measurements. ωB97M-V's barriers are 13 kJ/mol (17%) off on average for molecules in water, and order 49 of 53 clearly different pairs rightly, but its differences are about as far off as the measured ones are large. Against films' etch rates it's 27 kJ/mol (30%) off for Si, Ge and their compounds, and 44 (54%) too low for metals' oxides. It orders only 24 of 35 clear pairs of films rightly, and wrongly makes nitride faster than silica in dilute HF, and Ge slower than Si in H₂O₂.", {"for": ["OH⁻"], "about": "Water's own path also runs in such a bath, so a barrier above water's doesn't mean that this etchant slows the step."}, {"for": ["H₂O₂, as an oxidant", "HO₂⁻, as an oxidant", "peracetic acid, as an oxidant"], "about": "In our oxidations by peroxides, ωB97M-V is on average 14 kJ/mol (about 12% of the barrier) above CCSD(T) at 100 highest saddles whose O–O is over 1.7 Å, by up to 49, but on average level with it at 292 shorter ones. So a barrier with a long O–O is probably too high, and its choice between two mechanisms with unlike O–O lengths is unreliable."}, {"for": ["H₂O₂, as an oxidant", "HO₂⁻, as an oxidant", "peracetic acid, as an oxidant"], "about": "The products' complex is the lowest oxidised form that was found, which may lie further steps beyond the last saddle."}], "members": [{"member": "water", "note": "Direct.", "ωB97M-V": 195.3, "PBE0-D3(BJ)": 187.0, "r²SCAN-D4": 176.1, "LC-ωPBE-D3(BJ)": 197.8, "ωB97M-V in C-PCM": 212.4}, {"member": "OH⁻", "note": "Direct.", "ωB97M-V": 124.3, "PBE0-D3(BJ)": 126.5, "r²SCAN-D4": 123.1, "LC-ωPBE-D3(BJ)": 132.0, "ωB97M-V in C-PCM": 125.6}, {"member": "HF", "note": "Direct.", "ωB97M-V": 147.4, "PBE0-D3(BJ)": 143.8, "r²SCAN-D4": 133.2, "LC-ωPBE-D3(BJ)": 149.3, "ωB97M-V in C-PCM": 172.6}, {"member": "F⁻", "note": "Direct.", "ωB97M-V": 176.5, "PBE0-D3(BJ)": 168.0, "r²SCAN-D4": 157.2, "LC-ωPBE-D3(BJ)": 182.0, "ωB97M-V in C-PCM": 176.3}, {"member": "HF₂⁻", "note": "Direct.", "ωB97M-V": 144.1, "PBE0-D3(BJ)": 142.9, "r²SCAN-D4": 129.0, "LC-ωPBE-D3(BJ)": 152.6, "ωB97M-V in C-PCM": 145.8}, {"member": "H₂O₂, as an oxidant", "note": "Oxidation in one step. Its record lists a doubt.", "ωB97M-V": 156.5, "PBE0-D3(BJ)": 120.6, "r²SCAN-D4": 82.9, "LC-ωPBE-D3(BJ)": 178.1, "ωB97M-V in C-PCM": 168.4}, {"member": "HO₂⁻, as an oxidant", "note": "Oxidation in one step.", "ωB97M-V": 139.7, "PBE0-D3(BJ)": 114.6, "r²SCAN-D4": 78.7, "LC-ωPBE-D3(BJ)": 165.3, "ωB97M-V in C-PCM": 146.8}, {"member": "peracetic acid, as an oxidant", "note": "Oxidation in one step. Its record lists a doubt.", "ωB97M-V": 121.0, "PBE0-D3(BJ)": 92.2, "r²SCAN-D4": 60.9, "LC-ωPBE-D3(BJ)": 138.8, "ωB97M-V in C-PCM": 140.3}], "agreement": {"margin": 4.0, "all methods": {"on_each_member's_sign": {"agree": 8, "disagree": 0}, "on_each_pair's_order": {"agree": 18, "disagree": 7, "too_close_to_tell": 3}}, "PBE0-D3(BJ) against ωB97M-V": {"on_each_member's_sign": {"agree": 8, "disagree": 0}, "on_each_pair's_order": {"agree": 22, "disagree": 4, "too_close_to_tell": 2}, "mean_difference": -13.6, "mean_absolute_difference_as_percent_of_the_mean_size": 9.4, "mean_absolute_difference_in_changes_between_members_as_percent_of_their_mean_size": 56.2}, "r²SCAN-D4 against ωB97M-V": {"on_each_member's_sign": {"agree": 8, "disagree": 0}, "on_each_pair's_order": {"agree": 22, "disagree": 4, "too_close_to_tell": 2}, "mean_difference": -33.0, "mean_absolute_difference_as_percent_of_the_mean_size": 21.9, "mean_absolute_difference_in_changes_between_members_as_percent_of_their_mean_size": 104.9}, "LC-ωPBE-D3(BJ) against ωB97M-V": {"on_each_member's_sign": {"agree": 8, "disagree": 0}, "on_each_pair's_order": {"agree": 23, "disagree": 2, "too_close_to_tell": 3}, "mean_difference": 11.4, "mean_absolute_difference_as_percent_of_the_mean_size": 7.6, "mean_absolute_difference_in_changes_between_members_as_percent_of_their_mean_size": 35.8}, "ωB97M-V in C-PCM against ωB97M-V": {"on_each_member's_sign": {"agree": 8, "disagree": 0}, "on_each_pair's_order": {"agree": 23, "disagree": 1, "too_close_to_tell": 4}, "mean_difference": 10.4, "mean_absolute_difference_as_percent_of_the_mean_size": 7.0, "mean_absolute_difference_in_changes_between_members_as_percent_of_their_mean_size": 38.2}}}, {"quantity": "the path's highest free energy above the separate reactants at 25 °C, in kJ/mol", "methods_and_checks": ["Each cluster is a free molecule, whose name gives the bond that breaks after a dash, or as atoms 1 and 2 of its SMILES, and one step's rate isn't a film's etch rate. The functionals' values are def2-TZVPD single points by PySCF 2.15.1, in SMD water unless another continuum is named, on B3LYP-D4's structures, which a learned potential proposed, and with B3LYP-D4's vibrations. Any CCSD(T) is Psi4 1.11's DLPNO, with MP2's correction to the basis limit and ωB97M-V's solvation. The separate reactants are the cluster alone, and the etchant with its waters, each at 1 mol/L but for water, which is pure. Every method's barrier is along the path whose top is the lowest found by ωB97M-V, though it may start from a minimum beside that path, and every method's highest free energy is on that same path, which needn't be the lowest by the other methods. These calculations missed their check against measurements. ωB97M-V's barriers are 13 kJ/mol (17%) off on average for molecules in water, and order 49 of 53 clearly different pairs rightly, but its differences are about as far off as the measured ones are large. Against films' etch rates it's 27 kJ/mol (30%) off for Si, Ge and their compounds, and 44 (54%) too low for metals' oxides. It orders only 24 of 35 clear pairs of films rightly, and wrongly makes nitride faster than silica in dilute HF, and Ge slower than Si in H₂O₂.", {"for": ["OH⁻"], "about": "Water's own path also runs in such a bath, so a barrier above water's doesn't mean that this etchant slows the step."}, {"for": ["H₂O₂, as an oxidant", "HO₂⁻, as an oxidant", "peracetic acid, as an oxidant"], "about": "In our oxidations by peroxides, ωB97M-V is on average 14 kJ/mol (about 12% of the barrier) above CCSD(T) at 100 highest saddles whose O–O is over 1.7 Å, by up to 49, but on average level with it at 292 shorter ones. So a barrier with a long O–O is probably too high, and its choice between two mechanisms with unlike O–O lengths is unreliable."}, {"for": ["H₂O₂, as an oxidant", "HO₂⁻, as an oxidant", "peracetic acid, as an oxidant"], "about": "The products' complex is the lowest oxidised form that was found, which may lie further steps beyond the last saddle."}], "members": [{"member": "water", "ωB97M-V": 195.3, "PBE0-D3(BJ)": 187.0, "r²SCAN-D4": 176.1, "LC-ωPBE-D3(BJ)": 197.8, "ωB97M-V in C-PCM": 212.4}, {"member": "OH⁻", "ωB97M-V": 124.3, "PBE0-D3(BJ)": 126.5, "r²SCAN-D4": 123.1, "LC-ωPBE-D3(BJ)": 132.0, "ωB97M-V in C-PCM": 125.6}, {"member": "HF", "ωB97M-V": 147.4, "PBE0-D3(BJ)": 143.8, "r²SCAN-D4": 133.2, "LC-ωPBE-D3(BJ)": 149.3, "ωB97M-V in C-PCM": 172.6}, {"member": "F⁻", "ωB97M-V": 176.5, "PBE0-D3(BJ)": 168.0, "r²SCAN-D4": 157.2, "LC-ωPBE-D3(BJ)": 182.0, "ωB97M-V in C-PCM": 176.3}, {"member": "HF₂⁻", "ωB97M-V": 144.1, "PBE0-D3(BJ)": 142.9, "r²SCAN-D4": 129.0, "LC-ωPBE-D3(BJ)": 152.6, "ωB97M-V in C-PCM": 145.8}, {"member": "H₂O₂, as an oxidant", "ωB97M-V": 156.5, "PBE0-D3(BJ)": 120.6, "r²SCAN-D4": 82.9, "LC-ωPBE-D3(BJ)": 178.1, "ωB97M-V in C-PCM": 168.4}, {"member": "HO₂⁻, as an oxidant", "ωB97M-V": 139.7, "PBE0-D3(BJ)": 114.6, "r²SCAN-D4": 78.7, "LC-ωPBE-D3(BJ)": 165.3, "ωB97M-V in C-PCM": 146.8}, {"member": "peracetic acid, as an oxidant", "ωB97M-V": 121.0, "PBE0-D3(BJ)": 92.2, "r²SCAN-D4": 60.9, "LC-ωPBE-D3(BJ)": 138.8, "ωB97M-V in C-PCM": 140.3}], "agreement": {"margin": 4.0, "all methods": {"on_each_member's_sign": {"agree": 8, "disagree": 0}, "on_each_pair's_order": {"agree": 18, "disagree": 7, "too_close_to_tell": 3}}, "PBE0-D3(BJ) against ωB97M-V": {"on_each_member's_sign": {"agree": 8, "disagree": 0}, "on_each_pair's_order": {"agree": 22, "disagree": 4, "too_close_to_tell": 2}, "mean_difference": -13.6, "mean_absolute_difference_as_percent_of_the_mean_size": 9.4, "mean_absolute_difference_in_changes_between_members_as_percent_of_their_mean_size": 56.2}, "r²SCAN-D4 against ωB97M-V": {"on_each_member's_sign": {"agree": 8, "disagree": 0}, "on_each_pair's_order": {"agree": 22, "disagree": 4, "too_close_to_tell": 2}, "mean_difference": -33.0, "mean_absolute_difference_as_percent_of_the_mean_size": 21.9, "mean_absolute_difference_in_changes_between_members_as_percent_of_their_mean_size": 104.9}, "LC-ωPBE-D3(BJ) against ωB97M-V": {"on_each_member's_sign": {"agree": 8, "disagree": 0}, "on_each_pair's_order": {"agree": 23, "disagree": 2, "too_close_to_tell": 3}, "mean_difference": 11.4, "mean_absolute_difference_as_percent_of_the_mean_size": 7.6, "mean_absolute_difference_in_changes_between_members_as_percent_of_their_mean_size": 35.8}, "ωB97M-V in C-PCM against ωB97M-V": {"on_each_member's_sign": {"agree": 8, "disagree": 0}, "on_each_pair's_order": {"agree": 23, "disagree": 1, "too_close_to_tell": 4}, "mean_difference": 10.4, "mean_absolute_difference_as_percent_of_the_mean_size": 7.0, "mean_absolute_difference_in_changes_between_members_as_percent_of_their_mean_size": 38.2}}}, {"quantity": "the free energy of the whole reaction with the neutral reagent, between separate molecules with no explicit water at 25 °C, in kJ/mol", "methods_and_checks": ["Each cluster is a free molecule, whose name gives the bond that breaks after a dash, or as atoms 1 and 2 of its SMILES, and one step's rate isn't a film's etch rate. The functionals' values are def2-TZVPD single points by PySCF 2.15.1, in SMD water unless another continuum is named, on B3LYP-D4's structures, which a learned potential proposed, and with B3LYP-D4's vibrations. Any CCSD(T) is Psi4 1.11's DLPNO, with MP2's correction to the basis limit and ωB97M-V's solvation. The separate reactants are the cluster alone, and the etchant with its waters, each at 1 mol/L but for water, which is pure.", "Against eight measured equilibria, ωB97M-V's net reactions are 28 kJ/mol (109%) too favourable for the four in which HF replaces a borate's OH, and 6 (47%) off on average for the rest.", {"for": ["HF"], "about": "Against the NBS tables (Wagman et al., J. Phys. Chem. Ref. Data 11, Suppl. 2, 1982), ωB97M-V in SMD hydrates a lone HF 14 kJ/mol (43%) too weakly, and a water 4 kJ/mol (16%) too strongly, which by itself makes the side with HF too high."}], "members": [{"member": "water", "ωB97M-V": 11.6, "PBE0-D3(BJ)": 17.0, "r²SCAN-D4": 6.2, "LC-ωPBE-D3(BJ)": 16.3, "CCSD(T)": 15.3, "ωB97M-V in C-PCM": 9.4}, {"member": "HF", "ωB97M-V": -20.9, "PBE0-D3(BJ)": -12.4, "r²SCAN-D4": -26.2, "LC-ωPBE-D3(BJ)": -14.7, "CCSD(T)": -12.0, "ωB97M-V in C-PCM": -19.5}, {"member": "H₂O₂, as an oxidant", "ωB97M-V": -345.9, "PBE0-D3(BJ)": -341.3, "r²SCAN-D4": -343.0, "LC-ωPBE-D3(BJ)": -345.7, "CCSD(T)": -355.1, "ωB97M-V in C-PCM": -338.1}, {"member": "peracetic acid, as an oxidant", "ωB97M-V": -349.3, "PBE0-D3(BJ)": -342.3, "r²SCAN-D4": -336.8, "LC-ωPBE-D3(BJ)": -350.1, "CCSD(T)": -355.7, "ωB97M-V in C-PCM": -339.6}], "agreement": {"margin": 4.0, "all methods": {"on_each_member's_sign": {"agree": 4, "disagree": 0}, "on_each_pair's_order": {"agree": 5, "disagree": 1}}, "PBE0-D3(BJ) against ωB97M-V": {"on_each_member's_sign": {"agree": 4, "disagree": 0}, "on_each_pair's_order": {"agree": 5, "disagree": 0, "too_close_to_tell": 1}, "mean_difference": 6.37, "mean_absolute_difference_as_percent_of_the_mean_size": 3.5, "mean_absolute_difference_in_changes_between_members_as_percent_of_their_mean_size": 0.9}, "r²SCAN-D4 against ωB97M-V": {"on_each_member's_sign": {"agree": 4, "disagree": 0}, "on_each_pair's_order": {"agree": 5, "disagree": 0, "too_close_to_tell": 1}, "mean_difference": 1.17, "mean_absolute_difference_as_percent_of_the_mean_size": 3.6, "mean_absolute_difference_in_changes_between_members_as_percent_of_their_mean_size": 4.4}, "LC-ωPBE-D3(BJ) against ωB97M-V": {"on_each_member's_sign": {"agree": 4, "disagree": 0}, "on_each_pair's_order": {"agree": 5, "disagree": 0, "too_close_to_tell": 1}, "mean_difference": 2.57, "mean_absolute_difference_as_percent_of_the_mean_size": 1.6, "mean_absolute_difference_in_changes_between_members_as_percent_of_their_mean_size": 1.8}, "CCSD(T) against ωB97M-V": {"on_each_member's_sign": {"agree": 4, "disagree": 0}, "on_each_pair's_order": {"agree": 5, "disagree": 0, "too_close_to_tell": 1}, "mean_difference": -0.75, "mean_absolute_difference_as_percent_of_the_mean_size": 3.9, "mean_absolute_difference_in_changes_between_members_as_percent_of_their_mean_size": 4.6}, "ωB97M-V in C-PCM against ωB97M-V": {"on_each_member's_sign": {"agree": 4, "disagree": 0}, "on_each_pair's_order": {"agree": 5, "disagree": 0, "too_close_to_tell": 1}, "mean_difference": 4.17, "mean_absolute_difference_as_percent_of_the_mean_size": 2.9, "mean_absolute_difference_in_changes_between_members_as_percent_of_their_mean_size": 3.0}}}]}